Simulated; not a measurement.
{"series": "Capture at the (+2/+1) level of Mg_Ga in wurtzite GaN, alone and with a neighbouring defect", "what_changes": "the neighbour", "about": "These values are gathered from the members' own records, and the series may have further members that aren't given here. A pair of members is compared in the methods that have both. The methods disagree on it if two put it in opposite orders, each by more than any stated margin, and it's otherwise too close to tell if one is within that margin. Signs are counted likewise. A percentage is null where the mean size is within the margin. Agreement between methods doesn't show that they're right.", "quantities": [{"quantity": "the level above the valence band, in eV", "methods_and_checks": ["DFT, in supercells of 120 to 224 sites, with the screened hybrid HSE06, r²SCAN with 1/ε∞ of exact exchange (DD-r²SCAN), the middle-range hybrid HISS and plain r²SCAN. Each has its own band edges and its own curves, along the line between the two charges' minima. A small v is a vacancy. HSE06's levels passed their lab check, missing 55 measured ones, mostly in Si, Ge and GaN, by 0.13 eV on average (10% of the gap), while HISS's and r²SCAN's failed it. HSE06's differences within a host missed by 0.14 eV, nearly their own mean size, its only three in oxides were about 0.4 eV too shallow, and no gate oxide or silicon nitride was checked."], "members": [{"member": "Mg_Ga–v_Ga", "note": "Its own record has further notes. It's outside the gap in r²SCAN. The search for starts, in HSE06 or r²SCAN, met a state well under its own lowest Mg_Ga–v_Ga(+2), at this charge or another, in which the host had rearranged further or another defect had formed. That state wasn't taken as a start.", "HISS": 0.98, "r²SCAN": -0.05}, {"member": "Mg_Ga–v_N", "note": "+1 is never the stable charge.", "HSE06": 0.83, "DD-r²SCAN": 1.03, "HISS": 1.27, "r²SCAN": 0.22}, {"member": "Mg_Ga–P_N", "note": "+2 is never the stable charge. +1 is never the stable charge. Its own record has further notes. It's outside the gap in r²SCAN.", "HSE06": 0.47, "DD-r²SCAN": 0.56, "HISS": 0.92}, {"member": "As_N–Mg_Ga", "note": "+2 is never the stable charge. +1 is never the stable charge. Its own record has further notes. It's outside the gap in r²SCAN.", "HSE06": 0.28, "DD-r²SCAN": 0.49, "HISS": 0.58}]}, {"quantity": "the mean of the two charges' relaxation energies, in eV", "methods_and_checks": ["DFT, in supercells of 120 to 224 sites, with the screened hybrid HSE06, r²SCAN with 1/ε∞ of exact exchange (DD-r²SCAN), the middle-range hybrid HISS and plain r²SCAN. Each has its own band edges and its own curves, along the line between the two charges' minima. A small v is a vacancy. These missed their lab check: 20 in HSE06, mostly in GaN, were too large by 0.17 eV on average (53% of their mean), as an offset and not a factor, though changes within a host were good to 28%."], "members": [{"member": "Mg_Ga–v_Ga", "note": "Its own record has further notes. HSE06's and r²SCAN's rest on an extended curve.", "HSE06": 0.65, "DD-r²SCAN": 0.69, "HISS": 0.77, "r²SCAN": 0.46}, {"member": "Mg_Ga–v_N", "note": "+1 is never the stable charge.", "HSE06": 0.92, "DD-r²SCAN": 0.94, "HISS": 1.0, "r²SCAN": 0.83}, {"member": "Mg_Ga–P_N", "note": "+2 is never the stable charge. +1 is never the stable charge. Its own record has further notes. HSE06's, DD-r²SCAN's and r²SCAN's rest on an extended curve.", "HSE06": 1.71, "DD-r²SCAN": 1.74, "HISS": 2.04, "r²SCAN": 1.42}, {"member": "As_N–Mg_Ga", "note": "+2 is never the stable charge. +1 is never the stable charge. Its own record has further notes.", "HSE06": 0.6, "DD-r²SCAN": 0.63, "HISS": 0.74}], "agreement": {"margin": 0.03, "all methods": {"on_each_member's_sign": {"agree": 4, "disagree": 0}, "on_each_pair's_order": {"agree": 5, "disagree": 0, "too_close_to_tell": 1}}, "DD-r²SCAN against HSE06": {"on_each_member's_sign": {"agree": 4, "disagree": 0}, "on_each_pair's_order": {"agree": 6, "disagree": 0}, "mean_difference": 0.03, "mean_absolute_difference_as_percent_of_the_mean_size": 3.1, "mean_absolute_difference_in_changes_between_members_as_percent_of_their_mean_size": 1.7}, "HISS against HSE06": {"on_each_member's_sign": {"agree": 4, "disagree": 0}, "on_each_pair's_order": {"agree": 5, "disagree": 0, "too_close_to_tell": 1}, "mean_difference": 0.168, "mean_absolute_difference_as_percent_of_the_mean_size": 17.3, "mean_absolute_difference_in_changes_between_members_as_percent_of_their_mean_size": 21.4}, "r²SCAN against HSE06": {"on_each_member's_sign": {"agree": 3, "disagree": 0}, "on_each_pair's_order": {"agree": 3, "disagree": 0}, "mean_difference": -0.19, "mean_absolute_difference_as_percent_of_the_mean_size": 17.4, "mean_absolute_difference_in_changes_between_members_as_percent_of_their_mean_size": 18.9}}}, {"quantity": "the classical barrier to capturing an electron, in eV, where the level is in the gap and the curves give one under 2.5", "methods_and_checks": ["DFT, in supercells of 120 to 224 sites, with the screened hybrid HSE06, r²SCAN with 1/ε∞ of exact exchange (DD-r²SCAN), the middle-range hybrid HISS and plain r²SCAN. Each has its own band edges and its own curves, along the line between the two charges' minima. A small v is a vacancy. These missed their lab check: half of 16 in HSE06 were 0.12 to 2.3 eV where the measured activation energy is under 0.09, so a high one doesn't show that the real capture is slow."], "members": [{"member": "Mg_Ga–v_Ga", "note": "Its own record has further notes. HSE06's is 1.6 to over 2.5, by where the extension begins. DD-r²SCAN's and HISS's rest on an extended curve. In HSE06 the range of the electron's barrier includes an extension from a point at which two orbitals seem to mix, which tends to be too high."}, {"member": "Mg_Ga–v_N", "note": "+1 is never the stable charge. HSE06's, HISS's and r²SCAN's rest on an extended curve."}, {"member": "Mg_Ga–P_N", "note": "+2 is never the stable charge. +1 is never the stable charge. Its own record has further notes. HSE06's rests on an extended curve."}, {"member": "As_N–Mg_Ga", "note": "+2 is never the stable charge. +1 is never the stable charge. Its own record has further notes."}]}, {"quantity": "the classical barrier to capturing a hole, in eV, where the level is in the gap and the curves give one under 2.5", "methods_and_checks": ["DFT, in supercells of 120 to 224 sites, with the screened hybrid HSE06, r²SCAN with 1/ε∞ of exact exchange (DD-r²SCAN), the middle-range hybrid HISS and plain r²SCAN. Each has its own band edges and its own curves, along the line between the two charges' minima. A small v is a vacancy. These missed their lab check: half of 16 in HSE06 were 0.12 to 2.3 eV where the measured activation energy is under 0.09, so a high one doesn't show that the real capture is slow."], "members": [{"member": "Mg_Ga–v_Ga", "note": "Its own record has further notes. HSE06's and DD-r²SCAN's rest on an extended curve.", "HSE06": 0.02, "DD-r²SCAN": 0.0, "HISS": 0.02}, {"member": "Mg_Ga–v_N", "note": "+1 is never the stable charge.", "HSE06": 0.0, "DD-r²SCAN": 0.01, "HISS": 0.03}, {"member": "Mg_Ga–P_N", "note": "+2 is never the stable charge. +1 is never the stable charge. Its own record has further notes. DD-r²SCAN's rests on an extended curve."}, {"member": "As_N–Mg_Ga", "note": "+2 is never the stable charge. +1 is never the stable charge. Its own record has further notes.", "HSE06": 0.04, "DD-r²SCAN": 0.0, "HISS": 0.0}]}]}